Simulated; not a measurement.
{"formula": "La3Cu3Sb4", "space_group": "I-43d", "property": "refractive index and optical absorption", "method": {"name": "r²SCAN by independent particles, moved to HSE06's gap, without excitons, local fields, phonons or spin–orbit coupling", "program": "dft", "known_error": "In our tests on 54 crystals with direct gaps over 1.2 eV, it missed the refractive index measured below the gap by 3% on average, while Abbe numbers were about a quarter too high, and absorption near the edge was often only half the measured."}, "notes": ["If p, d or f levels of Sb form a band edge, spin–orbit coupling mixes them, which can brighten a weak or forbidden transition, though not one that parity forbids. r²SCAN misplaces the f levels of La, so the transitions from or to them are unreliable.", "The onsets share the error of HSE06's gap. In our tests on 80 compounds of Cu or Ag, HSE06 missed the measured gap by 0.35 eV on average, and was usually too narrow."], "caution": "Some of these results are doubtful; see the notes after them.", "values": {"refractive_index_at_long_wavelengths": 4.53, "electronic_permittivity": 20.5, "refractive_index_at_589_nm": 4.61, "abbe_number": null, "onset_of_direct_absorption_at_1_per_μm_eV": 0.71, "onset_above_band_gap_eV": 0.18, "onset_of_direct_absorption_at_10_per_μm_eV": 1.32, "direct_absorption_at_589_nm_per_μm": 59, "efficiency_of_an_ideal_solar_cell_0.5_μm_thick_by_direct_absorption_percent": 14.5}, "structure": {"cell": {"a": 9.888}, "sites": [["La", "12a", 0.375, 0, 0.25], ["Cu", "12b", 0.875, 0, 0.25], ["Sb", "16c", 0.0779, 0.0779, 0.0779]], "relaxed_in": "r²SCAN", "starting_structure": "a calculated one from the Materials Project"}, "ground_state": {"method": "r²SCAN", "program": "dft", "energy_above_hull_meV_per_atom": 0, "magnetic_order": "none"}, "notes_on_the_results": {"notes": ["Every transition is moved up by 0.13 eV, which makes the least direct gap 0.56 eV, as in HSE06. The band gap in HSE06 is 0.53 eV, and without phonons nothing is absorbed between the two.", "The transition across r²SCAN's least direct gap, at Γ, is weak: its Kane energy 2|p|²/m is 0.36 eV, as a mean over polarisations. Several states lie at each end, and the Kane energy is summed over those at one end. The first transition at that point whose mean Kane energy is 1 eV or more lies 0.70 eV higher.", "Up to 8 eV, the mean ε₂, smoothed, has a peak of 26 at 2.0 eV.", "Light of 589 nm lies above the direct gap, so the index there is the real part of a complex one, which we haven't tested and which can change fast with the wavelength. The index doesn't rise from 656 nm to 486, where it is 5.36 and 4.17, so it has no Abbe number.", "Sunlight (AM1.5G) offers 65.6 mA/cm² above the band gap of 0.53 eV, of which a film 500 nm thick on a mirror, with no reflection at its front, absorbs 58.3. With only the radiative loss of a perfect absorber with that gap, a film's efficiency would be 14.5%.", "Spin–orbit coupling, which is left out, narrows the least direct gap by 0.10 eV, and may move the onsets by as much.", "The remaining notes are on the crystal's structure and ground state.", "The ground state's band edges weren't searched for again with spin–orbit coupling, so its gap with that may be too wide.", "In r²SCAN, a gap as narrow as this crystal's is often half the real one, or less."]}, "run_times": {"this_property": ["HSE06 single point with band energies (20 atoms, 32 k-points, bands at 1 k-point): 64 s on 16 vCPUs (AMD EPYC).", "r²SCAN single point with independent-particle optics, 2 runs (20 atoms, 4×4×4 k-mesh): 60 s (1 k-point for the optics, 98 empty bands) and 16 min (161 empty bands) on 4 vCPUs (AMD EPYC).", "Together these used 86 vCPU-minutes."]}}